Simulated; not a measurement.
{"formula": "BaZnMnSe3", "space_group": "Cmcm", "property": "relaxed structure and formation energy", "method": {"name": "r²SCAN+rVV10", "program": "dft"}, "notes": ["A learned potential took the relaxation's first steps, and DFT finished it. No distortion of lower symmetry was looked for, except any that an order of spins or orbitals brings, so the crystal may be unstable against one.", "The hull is built from a list of measured and predicted phases of these elements, in the same method. Most of those were relaxed by a learned potential and then loosely by DFT, which in a few left the potential's cell as it was.", "In our tests the cohesive energies of 22 transition metals missed by 0.4 eV per atom on average, and a compound carries its elements' errors in proportion.", "A label such as Se1 counts that element's sites, in the structure's order.", "Our list of phases has no other structure of this formula, so none was compared.", "Its gap is called direct or indirect in the zone of the magnetic cell, which is twice as large as the crystal's primitive cell and folds its bands.", "Without a U, the gap in r²SCAN+rVV10 of a compound with moments on an open d shell can be several times too narrow.", "r²SCAN+rVV10 can choose the wrong magnetic order, or give one to a crystal that really has none."], "structure": {"cell": {"a": 4.112, "b": 13.949, "c": 10.289}, "sites": [["Ba", "4c", 0, 0.2488, 0.25], ["Zn", "4c", 0, 0.5322, 0.25], ["Mn", "4a", 0, 0, 0], ["Se", "4c", 0, 0.9322, 0.25], ["Se", "8f", 0, 0.371, 0.5547]], "relaxed_in": "r²SCAN+rVV10", "before_relaxation": {"source": "a calculated one from the Open Quantum Materials Database", "space_group": "Cmcm", "cell": {"a": 4.142, "b": 14.149, "c": 10.331}, "sites": [["Ba", "4c", 0, 0.2474, 0.25], ["Zn", "4c", 0, 0.5316, 0.25], ["Mn", "4a", 0, 0, 0], ["Se", "4c", 0, 0.9315, 0.25], ["Se", "8f", 0, 0.3723, 0.5531]]}}, "values": {"formation_energy_eV_per_atom": -1.354, "energy_above_hull_meV_per_atom": 48, "cohesive_energy_eV_per_atom": 3.93, "band_gap_eV": 1.61, "gap_is_direct": true, "least_direct_gap_eV": 1.61, "density_g_per_cm3": 5.57, "volume_Å3_per_atom": 24.59, "magnetic_order": "antiferromagnetic", "kind_of_order_is_decided_in_this_method": true, "net_moment_μB_per_formula_unit": 0.0, "dimensions_of_bonding": 3, "is_polar": false, "nearest_neighbours_Å": {"Zn–Se": 2.42, "Mn–Se": 2.74, "Ba–Se": 3.28}, "neighbours": {"Ba": "8 Se (2 at 3.28, 4 at 3.32 and 2 at 3.57 Å)", "Zn": "4 Se (2 at 2.42 and 2 at 2.49 Å) [ZnSe₄ tetrahedron]", "Mn": "6 Se (2 at 2.74 and 4 at 2.79 Å) [MnSe₆ octahedron, angles 85 to 95°]", "Se1": "2 Zn at 2.49 Å (112° apart), 2 Mn at 2.74 Å and 2 Ba at 3.28 Å", "Se2": "1 Zn at 2.42 Å, 2 Mn at 2.79 Å and 3 Ba (2 at 3.32 and 1 at 3.57 Å)"}, "shortest_distances_of_other_pairs_Å": {"Zn–Mn": 3.32, "Ba–Zn": 3.65}, "lowest_mixture_of_other_formulas": [{"formula": "Ba2MnSe3", "space_group": "Pnma", "share_of_atoms": 0.5, "formation_energy_eV_per_atom": -1.942, "structure_is_from": "the Materials Project"}, {"formula": "ZnSe", "space_group": "F-43m", "share_of_atoms": 0.333, "formation_energy_eV_per_atom": -0.828, "structure_is_from": "the Materials Project"}, {"formula": "MnSe", "space_group": "P6_3/mmc", "share_of_atoms": 0.167, "formation_energy_eV_per_atom": -0.93, "structure_is_from": "the Materials Project"}], "energy_above_that_mixture_meV_per_atom": 48}, "notes_on_the_results": {"notes": ["Through its 8 Se, Ba shares faces with 2 Ba, edges with 4 Ba, 3 Zn and 6 Mn, and corners with 4 Zn and 4 Mn. Through its 4 Se, Zn shares edges with 3 Ba and 4 Mn, and corners with 4 Ba and 2 Zn (Zn–Se–Zn 112°). Through its 6 Se, Mn shares edges with 6 Ba, 4 Zn and 2 Mn, and corners with 4 Ba and 2 Mn (Mn–Se–Mn 140°).", "The formation energy is relative to bcc Ba, hcp Zn, antiferromagnetic δ-Mn (lower in r²SCAN+rVV10 than its usual form) and trigonal Se."], "on_the_method": {"known_error": "On compounds with a large volume per atom in our tests, it missed measured formation enthalpies by 0.06 eV per atom and volumes by 1.7% on average. Its competing phases and elements may have used any of our builds. Put on one zero, their energies agreed within 0.13 meV per atom in nine of ten, but about one magnetic run in fifty ended in another state."}}, "run_times": {"relaxation_and_ground_state": ["The learned potential PET-OMat, first guess at the structure, which DFT may not use (12 atoms): 7 s on 4 vCPUs (Intel Xeon).", "r²SCAN+rVV10 single point, 4 runs (12 atoms, 48 k-points, spin-polarised): from 19 s (light settings) to 25 s on 4 vCPUs (AMD EPYC), summing to 85 s.", "r²SCAN+rVV10 single point, 9 runs (spin-polarised): from 9 s (24 atoms, 24 k-points, light settings) to 19 s (24 atoms, 72 k-points) on 16 vCPUs, summing to 1.9 min.", "r²SCAN+rVV10 relaxation (12 atoms, 48 k-points, spin-polarised, 6 steps): 19 s on 16 vCPUs (AMD EPYC).", "r²SCAN+rVV10 single point with band energies, 2 runs (24 atoms, 72 k-points, spin-polarised): 24 s (bands at 4 k-points) and 40 s (bands at 45 k-points) on 16 vCPUs (AMD EPYC).", "Together these used 58 vCPU-minutes."]}}